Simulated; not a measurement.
{"step": "AlH(Me-amd)* → Al(Me-amd)* + H*", "abbreviations": {"Me-amd": "N,N'-dimethylacetamidinate, C4H9N2"}, "face": "Co(0001)", "about": "Part of a network of reactions for the thermal atomic layer deposition of Co on itself. The slab was cut from the crystal at rev-vdW-DF2's lattice (a = 2.478, c = 4.003 Å), and is 6.0 Å thick, with its lowest 50% of atoms held. It's a magnet in rev-vdW-DF2, with up to 1.7 μB on an atom, and the learned potentials that proposed its structures take no spin. In rev-vdW-DF2's tests of this slab with Cl, CO and an adatom, a finer k-mesh than the energies' moved an energy of adsorption by up to 0.02 eV (1.2%), a wider cell (where the site was the same) by 0.01 eV (0.7%), and more held layers by 0.02 eV (0.9%), where the percentages are of those energies' mean size. r²SCAN+rVV10 makes the clean slab a stronger magnet than rev-vdW-DF2 does (1.80 μB an atom against 1.67), and can stand apart on it: counted from CH₄ and H₂, it puts a C atom 0.67 eV higher, against at most 0.13 on the pure metals without spin.", "method": "Plane-wave PAW DFT in our DFT code. rev-vdW-DF2 made the structures and vibrations, from starts that learned potentials proposed, and r²SCAN+rVV10, optB88-vdW and RPBE are single points on those structures. optB88-vdW is close kin to rev-vdW-DF2, so their agreement shows little, and RPBE has no dispersion, so it binds large fragments too weakly. A star marks what is adsorbed. Each fragment is alone in its cell on a clean face, where a film that grows is crowded and rough. Energies are electronic, with no zero-point energy unless they say so. The slab is Co64, with its lowest 32 atoms held, in a cell of 0.85 nm² by 25 Å, with a dipole correction. Its k-mesh is 2×2 shifted for structures and 3×3 shifted for energies, which are extrapolated from a Gaussian smearing of 0.2 eV. Each energy had a search for lower electronic states. rev-vdW-DF2's also tested for a magnet, and the other methods have spin only where it found one. Wavenumbers are with the slab held still, so by the reduced mass the stretch of a bond to one of its atoms is too low, by up to about half where that atom is much the lighter. Reactants and products are each at their lowest found, and apart, from runs that aren't among those timed here. Atoms count as bonded within 1.22 times the sum of their covalent radii plus 0.1 Å, and hollows of different stacking aren't told apart.", "search": "The learned potential PET-MAD began 18 scans and 40 guesses with the bonds half made, and refined the lowest, which it also tried at 24 other places. Another learned potential climbed from 32 copies of the lowest tops. DFT tried 3 of the lowest paths, and a lower one may exist. Moves between sites and conformers are taken to be faster than the step. One calculator jumped between all these structures, which is the likely cause of any warning on its trajectory's energy.", "known_errors": ["Against 15 barriers of small molecules on Ru, Rh, Ir and NiAl, derived from measurements (three are those of functionals that match molecular beams, one of them RPBE), the mean absolute error was 0.41 eV (46% of the mean size) in rev-vdW-DF2, 0.50 (55%) in r²SCAN+rVV10, 0.35 (39%) in optB88-vdW and 0.16 (18%) in RPBE. On average rev-vdW-DF2 put the 7 from the gas 0.56 eV (77%) too low, the 5 splittings on the surface 0.29 eV (31%) too low and the 3 recombinations 0.28 eV (22%) too high. In rev-vdW-DF2, 29 differences between them of over 0.2 eV (0.87 on average) were 58% off, and 86% had the right sign. So rev-vdW-DF2 missed our pass mark (0.2 eV and 25%, with differences under 50% off and 85% right in sign). RPBE met it. Trends between faces are barely tested. No measured case had a halogen, a precursor or a large ligand, or was on Mo or a silicide.", "In all 26 whole reactions that were checked against tabulated enthalpies (of metal halides, carbonyls and RuO₄), all four methods put the way from the gaseous precursor to the film too far uphill, by a mean 1.6 to 1.9 eV a molecule (47% to 57% of the mean size). Their spread doesn't show this error, and how it's shared among the steps is unknown.", "A random 162 steps were searched again on PET-MAD alone, about three times as hard and from another seed. In rev-vdW-DF2 its top was over 0.1 eV lower (about 14% of a typical barrier) in 24, and that much higher in 11. Only 10 of the lower ones were converged saddles that lead to the products, and those were at most 0.5 eV lower.", "As a test of the program alone, VASP made r²SCAN+rVV10 single points on the same structures for 1099 steps of smaller fragments without spin. Its barriers differed from our DFT code's by a mean 0.004 eV (0.6% of their mean size), and by at most 0.03."], "outcome": "The top is a saddle that was converged on DFT's forces, with a negative curvature along its mode. DFT relaxations from its two sides gave the structures before and after it. Those could stop at 0.05 eV/Å, so either may be a shelf and no true minimum.", "top_above_the_reactants_eV": {"rev-vdW-DF2": 0.75, "r²SCAN+rVV10": 0.72, "optB88-vdW": 0.76, "RPBE": 1.09, "range": "0.37 eV, 45% of their mean size (0.04 eV without RPBE)"}, "reaction_energy_eV": {"rev-vdW-DF2": -0.12, "r²SCAN+rVV10": -0.18, "optB88-vdW": -0.09, "RPBE": -0.15, "range": "0.09 eV, 67% of their mean size (0.09 eV without RPBE)", "signs": "agree"}, "rates": {"about": "By transition-state theory, at kT/h over the highest in free energy of the top and the two sides, with no tunnelling, diffusion or count of equivalent paths. Where two fragments meet, a constant is per site, and is to be multiplied by both coverages. The adsorbate's atoms vibrate harmonically on a rigid slab, with imaginary modes and those under 50 cm⁻¹ raised to that, which understates the entropy of what is loosely bound.", "°C": [200, 300, 400], "forward": {"rev-vdW-DF2_zero_point_change_to_the_top_eV": -0.02, "rev-vdW-DF2_prefactor_over_the_top_at_300_°C_per_s": "2.9e+11", "log10_rate_constant_per_s": {"rev-vdW-DF2": [3.7, 5.0, 6.0], "r²SCAN+rVV10": [4.0, 5.3, 6.2], "optB88-vdW": [3.6, 4.9, 5.9], "RPBE": [0.1, 2.1, 3.5], "range": [3.9, 3.2, 2.7], "range_without_RPBE": [0.4, 0.4, 0.3]}}, "backward": {"rev-vdW-DF2_zero_point_change_to_the_top_eV": -0.04, "rev-vdW-DF2_prefactor_over_the_top_at_300_°C_per_s": "3.2e+11", "log10_rate_constant_per_s": {"rev-vdW-DF2": [2.6, 4.2, 5.3], "r²SCAN+rVV10": [2.3, 4.0, 5.1], "optB88-vdW": [2.7, 4.3, 5.4], "RPBE": [-1.3, 1.0, 2.6], "range": [4.0, 3.3, 2.8], "range_without_RPBE": [0.4, 0.3, 0.3]}}}, "in_rev-vdW-DF2": {"apart": {"AlH(Me-amd)*": "Al to 3 Co; H to 1 Co", "Al(Me-amd)*": "Al to 3 Co", "H*": "H to 3 Co"}, "along_the_path": {"before": {"eV_against_the_top_on_the_structures_mesh": -0.06, "parting_Al1–H17_Å": 1.84, "bonded": "Al to 4 Co; N to 1 Co; H to 1 Co"}, "top": {"eV_against_the_top_on_the_structures_mesh": 0.0, "parting_Al1–H17_Å": 2.13, "bonded": "Al to 4 Co; N to 1 Co; H to 1 Co"}, "after": {"eV_against_the_top_on_the_structures_mesh": -0.2, "parting_Al1–H17_Å": 2.94, "bonded": "Al to 4 Co; N to 1 Co; H to 3 Co"}}, "at_the_top": {"bonds_to_the_slab_Å": {"Al1–Co(s)": [2.31, 2.33, 2.36, 2.85], "N6–Co(s)": [2.05], "H17–Co(s)": [1.57]}, "own_bonds_Å": {"C2–N6": 1.47, "N6–C7": 1.33, "C7–C8": 1.51, "Al1–N12": 1.85, "C7–N12": 1.36, "N12–C13": 1.46}, "bader_charge_e": 0.76, "bader_charges_e": {"Al1": 1.83, "C2": 0.31, "N6": -1.11, "C7": 1.01, "C8": 0.01, "N12": -1.4, "C13": 0.34}, "work_function_eV": {"clean": 5.21, "with_it": 3.22}, "d_band_centre_of_the_bonded_atoms_when_clean_eV": -1.39, "moment_of_the_cell_μB": {"clean": 106.89, "with_it": 105.63}, "largest_move_of_a_slab_atom_Å": 0.5, "wavenumbers_cm-1": "475i 43 59 80 83 121 131 167 185 189 202 232 243 248 299 346 438 475 528 561 662 829 966 1003 1025 1066 1091 1093 1129 1170 1339 1355 1363 1403 1417 1419 1430 1448 1455 1470 1499 1582 2848 2905 2914 2948 2960 2967 2997 3029 3061", "structure_Å": "Al1 0.00 0.00 1.74; C2 0.29 4.24 2.89; H3 0.69 4.32 3.91; H4 1.09 4.60 2.21; H5 -0.57 4.92 2.77; N6 -0.05 2.86 2.52; C7 -0.47 2.08 3.51; C8 -0.88 2.65 4.84; H9 -1.68 2.05 5.29; H10 -1.26 3.68 4.73; H11 -0.04 2.67 5.55; N12 -0.53 0.73 3.35; C13 -1.10 -0.13 4.39; H14 -2.17 0.07 4.55; H15 -0.57 -0.04 5.35; H16 -1.02 -1.18 4.06; H17 -0.69 -2.00 1.46; Co(s) -0.04 -1.63 0.08; Co(s) -1.33 0.59 -0.12; Co(s) -0.02 2.57 0.49; Co(s) 1.30 0.56 -0.08"}}, "run_times": ["a search for a fragment's poses with the learned potential PET-MAD (81 atoms): 651 s on 16 vCPUs (AMD EPYC).", "a search for a step's saddles with the learned potential PET-MAD (81 atoms): 828 s on 16 vCPUs (Intel Xeon).", "rev-vdW-DF2 search for a saddle and its ends in our DFT code, with the learned potential PET-MAD choosing the steps, 2 runs (81 atoms): 612 to 661 s each on 16 vCPUs (AMD EPYC).", "rev-vdW-DF2 relaxation of a slab in our DFT code (64 atoms): 82 s on 16 vCPUs (Intel Xeon).", "rev-vdW-DF2 single point on a slab in our DFT code, with a search for lower electronic states, 3 runs (64 to 81 atoms): 125 to 431 s each on 16 vCPUs (AMD EPYC, Intel Xeon).", "r²SCAN+rVV10 single point on a slab in our DFT code, with a search for lower electronic states, 2 runs (64 to 81 atoms): 301 to 370 s each on 16 vCPUs (AMD EPYC).", "optB88-vdW single point on a slab in our DFT code, with a search for lower electronic states, 2 runs (64 to 81 atoms): 136 to 670 s each on 16 vCPUs (AMD EPYC, Intel Xeon).", "RPBE single point on a slab in our DFT code, with a search for lower electronic states, 2 runs (64 to 81 atoms): 103 to 227 s each on 16 vCPUs (AMD EPYC, Intel Xeon).", "searches for saddles and their ends with a learned potential, and not DFT (81 atoms): 17 s on one shared H100.", "rev-vdW-DF2 force constants of an adsorbate by finite differences in our DFT code, 3 runs (81 atoms): 866 to 1,883 s each on 16 vCPUs (AMD EPYC, Intel Xeon)."]}